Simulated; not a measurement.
{"formula": "C8H16CuF6N4O4", "space_group": "C2/c", "property": "electric field gradients and quadrupole couplings", "method": {"name": "r²SCAN+rVV10", "program": "dft", "known_error": "In our tests on 74 crystals, none a known magnet or with a U, 83 quadrupole couplings lay typically 10% from the measured ones, but small ones can be far off, and in four salts with nearly degenerate d orbitals Fe's Mössbauer splittings were mostly 1.6 to 3 times too large."}, "notes": ["The gradients are for atoms at rest. Vzz is the tensor's principal value of largest size. A coupling is the size of eQVzz/h, for the isotope's tabulated quadrupole moment Q (Stone, IAEA, INDC(NDS)-0833, 2021). A site's number counts its element's sites in the structure's order.", "The gradients are those of the magnetic state, whose order, uneven filling of the orbitals or slight distortion can give a site a gradient or an asymmetry that the structure's symmetry forbids. Where it makes a site's atoms differ, the largest is given. An NQR line leaves out the hyperfine field of that order, which would split it.", "Our tests had no ²H, and no ¹⁴N in a molecule. Where water or a CH₃, NH₃ or NH₄ group turns, a measured coupling is an average, and can be far smaller.", "The remaining notes are on the crystal's structure and ground state.", "Without a U, the gap in r²SCAN+rVV10 of a compound with moments on an open d shell can be several times too narrow.", "r²SCAN+rVV10 can choose the wrong magnetic order, or give one to a crystal that really has none."], "caution": "The crystal's structure or ground state is in some doubt; see the notes after the results.", "structure": {"cell": {"a": 16.581, "b": 8.852, "c": 11.147, "beta": 125.73}, "sites": [["N", "8f", 0.06, 0.1592, 0.1555], ["N", "8f", 0.0844, 0.1676, 0.6415], ["H", "8f", 0.0216, 0.3391, 0.938], ["H", "8f", 0.0245, 0.3901, 0.1617], ["H", "8f", 0.0735, 0.2586, 0.4053], ["H", "8f", 0.0758, 0.1178, 0.2524], ["H", "8f", 0.0807, 0.1603, 0.7295], ["H", "8f", 0.0969, 0.4029, 0.6152], ["H", "8f", 0.1253, 0.189, 0.1713], ["H", "8f", 0.1582, 0.1639, 0.6861], ["Cu", "4a", 0, 0, 0], ["C", "8f", 0.0092, 0.288, 0.4044], ["C", "8f", 0.0425, 0.3117, 0.5618], ["C", "8f", 0.1945, 0.0986, 0.0237], ["C", "8f", 0.2206, 0.4976, 0.9581], ["O", "8f", 0.1093, 0.0583, 0.9172], ["O", "8f", 0.2202, 0.1956, 0.12], ["F", "8f", 0.131, 0.4315, 0.8763], ["F", "8f", 0.213, 0.3718, 0.3875], ["F", "8f", 0.2375, 0.4623, 0.5873]], "relaxed_in": "r²SCAN+rVV10", "starting_structure": "a measured one from the Crystallography Open Database"}, "values": {"sites": {"N1": {"Vzz_1e21_V_per_m2": -6.03, "asymmetry": 0.45, "isotope": "14N", "quadrupole_coupling_size_MHz": 2.98, "highest_NQR_line_MHz": 2.57}, "N2": {"Vzz_1e21_V_per_m2": -5.94, "asymmetry": 0.43, "isotope": "14N", "quadrupole_coupling_size_MHz": 2.94, "highest_NQR_line_MHz": 2.52}, "H1": {"Vzz_1e21_V_per_m2": 2.67, "asymmetry": 0.05, "isotope": "2H", "quadrupole_coupling_size_MHz": 0.185, "highest_NQR_line_MHz": 0.141}, "H2": {"Vzz_1e21_V_per_m2": 2.71, "asymmetry": 0.04, "isotope": "2H", "quadrupole_coupling_size_MHz": 0.187, "highest_NQR_line_MHz": 0.142}, "H3": {"Vzz_1e21_V_per_m2": 2.7, "asymmetry": 0.05, "isotope": "2H", "quadrupole_coupling_size_MHz": 0.186, "highest_NQR_line_MHz": 0.142}, "H4": {"Vzz_1e21_V_per_m2": 3.32, "asymmetry": 0.11, "isotope": "2H", "quadrupole_coupling_size_MHz": 0.23, "highest_NQR_line_MHz": 0.178}, "H5": {"Vzz_1e21_V_per_m2": 3.27, "asymmetry": 0.1, "isotope": "2H", "quadrupole_coupling_size_MHz": 0.226, "highest_NQR_line_MHz": 0.175}, "H6": {"Vzz_1e21_V_per_m2": 2.71, "asymmetry": 0.04, "isotope": "2H", "quadrupole_coupling_size_MHz": 0.188, "highest_NQR_line_MHz": 0.142}, "H7": {"Vzz_1e21_V_per_m2": 3.05, "asymmetry": 0.12, "isotope": "2H", "quadrupole_coupling_size_MHz": 0.211, "highest_NQR_line_MHz": 0.164}, "H8": {"Vzz_1e21_V_per_m2": 3.46, "asymmetry": 0.11, "isotope": "2H", "quadrupole_coupling_size_MHz": 0.239, "highest_NQR_line_MHz": 0.186}, "Cu": {"Vzz_1e21_V_per_m2": -6.39, "asymmetry": 0.17, "Vzz_axis": "at 89° to its shortest bond (to N)", "isotope": "63Cu", "quadrupole_coupling_size_MHz": 34.0, "highest_NQR_line_MHz": 17.1}, "C1": {"Vzz_1e21_V_per_m2": 2.72, "asymmetry": 0.17}, "C2": {"Vzz_1e21_V_per_m2": 2.77, "asymmetry": 0.29}, "C3": {"Vzz_1e21_V_per_m2": 3.04, "asymmetry": 0.26}, "C4": {"Vzz_1e21_V_per_m2": -4.78, "asymmetry": 0.04}, "O1": {"Vzz_1e21_V_per_m2": -13.2, "asymmetry": 0.43, "isotope": "17O", "quadrupole_coupling_size_MHz": 8.15, "highest_NQR_line_MHz": 2.36}, "O2": {"Vzz_1e21_V_per_m2": -13.9, "asymmetry": 0.3, "isotope": "17O", "quadrupole_coupling_size_MHz": 8.58, "highest_NQR_line_MHz": 2.53}, "F1": {"Vzz_1e21_V_per_m2": 27.1, "asymmetry": 0.04}, "F2": {"Vzz_1e21_V_per_m2": 26.7, "asymmetry": 0.01}, "F3": {"Vzz_1e21_V_per_m2": 27.1, "asymmetry": 0.03}}}, "ground_state": {"method": "r²SCAN+rVV10", "program": "dft", "energy_above_hull_meV_per_atom": 220, "magnetic_order": "antiferromagnetic", "kind_of_order_is_decided_in_this_method": false}, "notes_on_the_results": {"notes": ["By Löwdin's projections, Cu's d orbitals hold 9.36 electrons, and dxy + dx²−y² − (dxz + dyz)/2 − dz² is −0.54, with z along the axis of Vzz. These counts move charge from anions to cations, so they compare only between sites with like neighbours, and to about 0.03 electron. A positive imbalance makes Vzz more positive, but uneven p orbitals, which aren't counted, often outweigh it.", "The remaining notes are on the crystal's structure and ground state.", "Its volume ends 8% smaller than in the measured structure from which it began. The calculation leaves out thermal and zero-point expansion.", "The magnetic order is undecided, since the lowest states are too close to rank with confidence.", "The gap depends on the order: in r²SCAN+rVV10 and on the same k-points, another state, with a net moment of 1.0 μB per formula unit, has a gap that is 0.06 eV narrower."]}, "run_times": {"this_property": ["r²SCAN+rVV10 single point with electric field gradients (78 atoms, 72 k-points, spin-polarised): 3.5 min on 16 vCPUs (Intel Xeon).", "r²SCAN+rVV10 single point (78 atoms, 72 k-points, spin-polarised): 3.7 min on 16 vCPUs (Intel Xeon).", "Together these used 1.9 vCPU-hours."]}}